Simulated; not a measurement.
{"formula": "Sr3Rh2O7", "space_group": "Ccce", "property": "electric field gradients and quadrupole couplings", "method": {"name": "r²SCAN", "program": "dft", "known_error": "In our tests on 74 crystals, none a known magnet or with a U, 83 quadrupole couplings lay typically 10% from the measured ones, but small ones can be far off, and in four salts with nearly degenerate d orbitals Fe's Mössbauer splittings were mostly 1.6 to 3 times too large."}, "notes": ["The gradients are for atoms at rest. Vzz is the tensor's principal value of largest size. A coupling is the size of eQVzz/h, for the isotope's tabulated quadrupole moment Q (Stone, IAEA, INDC(NDS)-0833, 2021). A site's number counts its element's sites in the structure's order.", "The gradients are those of the magnetic state, whose order, uneven filling of the orbitals or slight distortion can give a site a gradient or an asymmetry that the structure's symmetry forbids. Where it makes a site's atoms differ, the largest is given. An NQR line leaves out the hyperfine field of that order, which would split it.", "The remaining notes are on the crystal's structure and ground state.", "Without a U, r²SCAN can turn an insulating oxide or halide with moments into a metal.", "r²SCAN can give a metal moments that are too large, or that the real one lacks, and can choose the wrong order."], "caution": "Some of these results are doubtful; see the notes after them.", "structure": {"origin_choice": 2, "cell": {"a": 5.483, "b": 20.869, "c": 5.483}, "sites": [["Sr", "4a", 0, 0.25, 0.25], ["Sr", "8f", 0, 0.0635, 0.25], ["Rh", "8f", 0, 0.6528, 0.25], ["O", "4b", 0, 0.25, 0.75], ["O", "8f", 0, 0.5562, 0.25], ["O", "16i", 0.1962, 0.1536, 0.0537]], "relaxed_in": "r²SCAN", "starting_structure": "a calculated one from the Materials Project"}, "values": {"sites": {"Sr1": {"Vzz_1e21_V_per_m2": -6.3, "asymmetry": 0.0, "isotope": "87Sr", "quadrupole_coupling_size_MHz": 46.4, "highest_NQR_line_MHz": 7.74}, "Sr2": {"Vzz_1e21_V_per_m2": 6.89, "asymmetry": 0.95, "isotope": "87Sr", "quadrupole_coupling_size_MHz": 50.8, "highest_NQR_line_MHz": 7.81}, "Rh": {"Vzz_1e21_V_per_m2": 9.03, "asymmetry": 0.01}, "O1": {"Vzz_1e21_V_per_m2": 12.7, "asymmetry": 0.0, "Vzz_axis": "along b (towards a neighbouring Rh)", "isotope": "17O", "quadrupole_coupling_size_MHz": 7.86, "highest_NQR_line_MHz": 2.36}, "O2": {"Vzz_1e21_V_per_m2": 9.87, "asymmetry": 0.01, "Vzz_axis": "along b (towards a neighbouring Rh)", "isotope": "17O", "quadrupole_coupling_size_MHz": 6.11, "highest_NQR_line_MHz": 1.83}, "O3": {"Vzz_1e21_V_per_m2": 12.5, "asymmetry": 0.19, "Vzz_axis": "at 12° to its shortest bond (to Rh)", "isotope": "17O", "quadrupole_coupling_size_MHz": 7.71, "highest_NQR_line_MHz": 2.3}}}, "ground_state": {"method": "r²SCAN", "program": "dft", "energy_above_hull_meV_per_atom": 10, "magnetic_order": "ferromagnetic", "kind_of_order_is_decided_in_this_method": false}, "notes_on_the_results": {"notes": ["By Löwdin's projections, O1's p orbital along the axis of Vzz holds 1.46 electrons, and the two across it 1.74 each on average; O2's p orbital along the axis of Vzz holds 1.48 electrons, and the two across it 1.73 each on average; O3's p orbital along the axis of Vzz holds 1.45 electrons, and the two across it 1.73 each on average. These counts move charge from anions to cations, so they compare only between sites with like neighbours, and to about 0.03 electron. In our tests such counts followed large changes of a gradient, but not always those of about 10%.", "At Sr1, Sr2 and Rh, a coarser mesh of k-points may change the gradient by up to a quarter, or by 0.04 × 10²¹ V/m² where it is small.", "Where the asymmetry is near 1, Vzz's sign and axis say little.", "The remaining notes are on the crystal's structure and ground state.", "The magnetic order is undecided, since the lowest states are too close to rank with confidence.", "The ground state leaves out spin–orbit coupling, which is strong on Rh, and can change or remove the moments, and with them the order and any gap."]}, "run_times": {"this_property": ["r²SCAN single point with electric field gradients, 2 runs (24 atoms, spin-polarised): 25 s (270 k-points) and 71 s (576 k-points) on 16 vCPUs (AMD EPYC).", "r²SCAN single point (24 atoms, 320 k-points, spin-polarised): 85 s on 16 vCPUs (Intel Xeon).", "Together these used 48 vCPU-minutes."]}}